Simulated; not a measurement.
{"material": "amorphous Si₃₇B₃₅H₂₈ at 2.081 g/cm³", "family": "covalent amorphous films", "design": {"base": "Si", "second": "H", "second_percent": 28, "third": "B", "third_percent": 35, "fourth": null, "fourth_percent": 0, "packing": 96}, "nominal_atomic_percent": {"B": 35.0, "H": 28.0, "Si": 37.0}, "method": "One cell of this glass, which learned potentials quenched from the melt and DFT then relaxed. One cell's values scatter about the glass's. Springs hindered gas molecules from forming while it was hot, and where there is Si they also hinder any O from bonding to C or H. The density is an input. So fast a quench leaves far more dangling bonds than a real film has, and the composition may really crystallise or unmix. VASP then calculated the cells in r²SCAN+rVV10 at one k-point, without spin. A cell counts as relaxed if no force is over 0.15 eV/Å. A learned potential proposes how the ions follow a strain or a field, and directions in which it slides are pinned. That can leave one cell's modulus a fifth too high. The moduli are Voigt's averages, an upper bound. Neighbours are counted within 0.4 Å of the sum of their covalent radii but not across four-membered rings, and their means are over the atoms other than hydrogen. The mean bond length averages each kind of bond's median, and leaves out bonds to hydrogen. The formation energy is from the elements' crystals and molecules, whose runs had their own cutoff and k-meshes, with no correction. The electrons' responses are plain r²SCAN's. The spectrum is of independent electrons on a finer mesh, with the empty bands raised by HSE06's shift. The index is at 633 nm, from ε∞ in a finite field, with that spectrum's dispersion. A defect's absorption can pull a cell's index below √ε∞.", "check_against_measurements": {"summary": "Against measurements on deposited films, at their measured densities, this method's mean error, and its root-mean-square error in a change, were: Young's modulus 15% high and 31% (9 cases, and 4 with no value); index 31% high and 76% (10 cases, and 7 with no value); dielectric constant κ 4% low and 23% (13 cases, and 1 with no value). Over amorphous materials of all sorts, they were 1% high and 2% for 50 bond lengths, and 1% high and 13% for 53 coordination numbers. The index did no better than predicting no change. No formation energy or thermal conductivity was compared.", "properties": {"Young's modulus": {"bar": "missed, with an error in a change of 31%, against a bar of 22% and 143% for predicting no change", "least_change_taken_as_resolved": "37%"}, "dielectric constant κ": {"bar": "missed, with an error in a change of 23%, against a bar of 15% and 40% for predicting no change", "least_change_taken_as_resolved": "27%"}, "mean bond length": {"bar": "missed, with an error in a change of 2.7% among films, against a bar of 2% and 22% for predicting no change", "least_change_taken_as_resolved": "4%"}, "mean coordination number": {"bar": "missed, with an error in a change of 13% (15% among films), against a bar of 10% and 69% for predicting no change", "least_change_taken_as_resolved": "17%"}}, "failed": {"refractive index": "an error in a change of 76%, against a bar of 3.5% and 18% for predicting no change"}}, "atoms_in_the_cell": {"B": 44, "H": 34, "Si": 46}, "density_g_per_cm3": 2.081, "youngs_modulus_gpa": 94.94, "mean_coordination": 4.878, "mean_bond_length_angstrom": 2.029, "formation_energy_ev_per_atom": 0.182, "pressure_gpa": 2.413, "bulk_modulus_gpa": 65.88, "shear_modulus_gpa": 37.68, "failures": [], "structure_from_the_learned_potential": {"cubic_cell_side_angstrom": 11.287, "positions_angstrom": {"B": [[6.926, 6.368, 6.574], [0.987, 2.656, 6.135], [1.776, 7.375, 0.02], [9.28, 6.478, 4.379], [8.456, 7.967, 4.715], [5.556, 2.098, 8.511], [1.339, 2.571, 2.104], [0.593, 1.886, 0.657], [2.816, 8.311, 10.318], [4.242, 8.013, 2.753], [1.506, 8.217, 1.63], [0.393, 1.426, 5.153], [9.372, 10.76, 11.232], [3.582, 6.942, 0.083], [6.535, 10.875, 9.607], [0.732, 11.058, 4.919], [2.667, 7.302, 2.868], [4.918, 7.696, 1.136], [0.845, 9.853, 6.216], [7.978, 7.888, 6.405], [5.952, 0.404, 8.131], [8.269, 4.894, 6.52], [6.841, 7.547, 5.163], [7.66, 6.685, 3.857], [3.146, 9.825, 11.081], [6.789, 4.742, 5.893], [2.288, 6.5, 1.371], [9.634, 7.393, 5.826], [4.391, 8.577, 11.006], [1.705, 0.123, 8.695], [1.106, 9.913, 7.967], [9.632, 11.056, 9.472], [10.878, 2.61, 1.805], [2.786, 9.022, 2.751], [6.434, 5.91, 4.785], [1.602, 9.076, 0.009], [5.92, 2.321, 10.15], [2.285, 9.896, 1.341], [6.426, 0.76, 10.871], [3.915, 6.54, 1.905], [8.147, 0.281, 10.368], [9.659, 5.608, 5.793], [8.139, 5.103, 4.72], [5.203, 0.789, 9.614]], "H": [[4.478, 5.457, 2.214], [5.957, 8.314, 5.089], [4.934, 8.05, 3.697], [10.622, 8.015, 5.989], [3.898, 2.761, 5.027], [0.91, 6.263, 6.533], [5.399, 5.694, 4.248], [5.464, 11.073, 7.24], [1.064, 0.601, 9.682], [5.182, 9.077, 6.596], [1.832, 10.936, 1.68], [7.733, 8.802, 7.121], [6.013, 3.862, 6.04], [7.445, 6.729, 2.688], [0.974, 8.788, 5.709], [2.524, 9.624, 3.735], [0.601, 5.779, 3.584], [3.803, 5.106, 5.594], [3.927, 6.053, 10.666], [2.277, 6.869, 3.9], [0.919, 6.766, 10.769], [1.705, 5.471, 1.414], [10.666, 5.001, 5.859], [0.357, 2.344, 10.858], [10.868, 3.976, 4.213], [1.562, 3.615, 5.696], [1.695, 1.729, 2.883], [6.521, 9.191, 3.251], [8.744, 8.961, 4.162], [6.067, 7.4, 1.08], [3.453, 9.986, 5.785], [0.574, 9.529, 10.777], [1.844, 3.649, 2.238], [8.378, 4.166, 4.026]], "Si": [[11.214, 3.047, 7.766], [11.046, 10.425, 3.233], [11.039, 0.859, 8.522], [10.829, 8.32, 2.16], [7.157, 1.897, 7.284], [1.782, 6.212, 7.733], [4.712, 8.477, 7.862], [8.942, 6.526, 7.507], [5.092, 4.037, 10.784], [10.605, 0.457, 1.269], [10.001, 4.434, 1.475], [2.715, 11.251, 5.531], [2.891, 3.584, 10.101], [10.592, 6.148, 2.985], [9.712, 7.268, 9.563], [6.658, 1.444, 5.087], [10.328, 5.198, 10.542], [7.357, 9.996, 2.349], [5.893, 0.233, 1.419], [5.504, 6.284, 7.942], [8.441, 4.12, 9.695], [5.925, 9.003, 9.775], [10.735, 2.567, 3.799], [8.288, 11.081, 5.85], [8.871, 8.987, 0.843], [8.042, 11.08, 8.215], [4.276, 1.441, 4.452], [7.866, 2.241, 10.95], [7.877, 3.37, 1.731], [6.606, 5.58, 9.905], [5.554, 3.837, 1.701], [4.387, 1.868, 2.153], [8.375, 2.109, 3.637], [2.446, 8.371, 8.377], [10.581, 0.11, 6.329], [10.744, 9.401, 9.134], [3.276, 0.228, 10.076], [3.835, 2.96, 8.02], [4.376, 9.713, 1.477], [2.656, 1.867, 0.411], [7.64, 7.633, 10.552], [3.709, 5.064, 7.077], [8.88, 3.372, 7.608], [2.283, 1.448, 7.263], [0.918, 4.621, 9.255], [8.902, 11.162, 3.527]]}}, "structure_relaxed_by_dft": {"cubic_cell_side_angstrom": 11.287, "positions_angstrom": {"B": [[6.713, 6.559, 6.568], [0.972, 2.732, 6.068], [1.734, 7.373, 11.283], [9.267, 6.63, 4.446], [8.438, 8.141, 4.908], [5.497, 2.098, 8.482], [1.494, 2.467, 2.202], [0.576, 1.89, 0.812], [2.739, 8.34, 10.266], [4.237, 7.954, 2.727], [1.478, 8.234, 1.589], [0.677, 1.261, 5.358], [9.453, 10.62, 11.052], [3.513, 6.916, 0.042], [6.483, 10.855, 9.566], [0.882, 10.953, 4.858], [2.675, 7.268, 2.863], [4.876, 7.648, 1.06], [1.028, 9.69, 6.153], [7.884, 7.901, 6.559], [5.883, 0.41, 8.089], [8.333, 4.736, 6.435], [6.785, 7.748, 5.21], [7.649, 6.905, 3.931], [3.121, 9.809, 11.018], [6.81, 4.876, 5.907], [2.233, 6.494, 1.33], [9.588, 7.446, 5.973], [4.366, 8.528, 10.948], [1.685, 0.108, 8.649], [0.871, 9.972, 7.971], [9.568, 11.14, 9.374], [11.022, 2.726, 2.042], [2.774, 9.001, 2.701], [6.384, 6.096, 4.857], [1.589, 9.1, 11.26], [5.885, 2.299, 10.15], [2.305, 9.896, 1.329], [6.417, 0.738, 10.838], [3.876, 6.504, 1.907], [8.152, 0.26, 10.343], [9.64, 5.687, 5.833], [8.106, 5.282, 4.714], [5.158, 0.774, 9.598]], "H": [[4.402, 5.433, 2.246], [5.986, 8.603, 5.035], [4.966, 8.049, 3.641], [10.559, 8.062, 6.262], [4.066, 2.662, 5.049], [0.822, 6.249, 6.487], [5.338, 5.896, 4.329], [5.418, 11.073, 7.178], [1.064, 0.663, 9.614], [5.065, 8.988, 6.544], [1.936, 10.975, 1.652], [7.723, 8.761, 7.366], [6.006, 3.988, 5.933], [7.415, 6.994, 2.764], [1.141, 8.597, 5.701], [2.567, 9.605, 3.701], [0.575, 5.781, 3.623], [3.762, 5.111, 5.555], [3.835, 6.042, 10.594], [2.279, 6.852, 3.902], [0.856, 6.803, 10.718], [1.636, 5.462, 1.391], [10.686, 5.147, 5.952], [0.376, 2.41, 11.025], [10.958, 4.018, 4.551], [1.653, 3.584, 5.573], [1.826, 1.605, 2.968], [6.758, 9.351, 3.353], [8.714, 9.256, 4.504], [6.032, 7.352, 1.04], [3.647, 9.877, 5.649], [0.579, 9.57, 10.749], [2.013, 3.549, 2.315], [8.288, 4.422, 3.907]], "Si": [[11.241, 3.069, 7.774], [11.105, 10.352, 3.21], [11.061, 0.841, 8.447], [10.806, 8.31, 2.105], [7.095, 1.913, 7.254], [1.694, 6.194, 7.678], [4.627, 8.47, 7.847], [8.765, 6.413, 7.502], [5.047, 4.034, 10.79], [10.664, 0.314, 1.168], [10.022, 4.487, 1.543], [2.896, 11.139, 5.431], [2.859, 3.563, 10.095], [10.57, 6.231, 3.054], [9.597, 7.181, 9.511], [6.78, 1.275, 5.074], [10.265, 5.154, 10.559], [7.492, 10.067, 2.3], [5.892, 0.117, 1.365], [5.362, 6.274, 7.979], [8.379, 4.09, 9.655], [5.895, 8.978, 9.718], [10.804, 2.635, 4.078], [8.353, 10.774, 5.888], [8.855, 8.931, 0.766], [7.959, 11.1, 8.165], [4.422, 1.373, 4.379], [7.852, 2.217, 10.95], [7.958, 3.344, 1.798], [6.54, 5.556, 9.897], [5.64, 3.758, 1.667], [4.454, 1.803, 2.09], [8.477, 2.188, 3.762], [2.342, 8.367, 8.305], [10.748, 11.019, 6.367], [10.54, 9.386, 9.218], [3.243, 0.209, 10.039], [3.732, 2.945, 7.97], [4.356, 9.642, 1.41], [2.666, 1.834, 0.412], [7.576, 7.586, 10.543], [3.625, 5.041, 7.037], [8.919, 3.289, 7.581], [2.303, 1.286, 7.147], [0.887, 4.647, 9.284], [9.119, 0.149, 3.082]]}}, "run_times": ["melt and quenches on learned NEPs in LAMMPS, and an anneal on PET-MAD-S 1.6, 6 runs (123 to 124 atoms): 3,327 to 12,253 s each on 4 vCPUs (AMD EPYC, Intel Xeon).", "r²SCAN+rVV10 relaxation in VASP, 6 runs (123 to 124 atoms): 382 to 708 s each on 16 vCPUs (AMD EPYC, Intel Xeon).", "r²SCAN response to a field in VASP, 4 runs (123 to 124 atoms): 890 to 1,512 s each on 16 vCPUs (AMD EPYC, Intel Xeon).", "r²SCAN+rVV10 force constants in VASP, 3 runs (123 to 124 atoms): 421 to 599 s each on 16 vCPUs (AMD EPYC, Intel Xeon).", "r²SCAN+rVV10 elastic constants in VASP, 6 runs (123 to 124 atoms): 667 to 4,005 s each on 16 vCPUs (AMD EPYC).", "HSE06 levels in VASP, 4 runs (123 to 124 atoms): 74 to 81 s each on 16 vCPUs (AMD EPYC).", "r²SCAN optical spectrum in VASP, 4 runs (123 to 124 atoms): 246 to 402 s each on 16 vCPUs (AMD EPYC).", "r²SCAN+rVV10 force constants in VASP, with no result: 348 s on 16 vCPUs (AMD EPYC)."]}